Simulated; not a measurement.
{"step": "Mo(CH3)Cl3* + H* → MoCl3* + CH4*", "face": "Mo(321)", "about": "Part of a network of reactions for the thermal atomic layer deposition of Mo on itself. The slab was cut from the crystal at rev-vdW-DF2's lattice (a = 3.149 Å), and is 8.2 Å thick, with its lowest 45% of atoms held. It has narrow (110) terraces, between close-packed steps. In rev-vdW-DF2's tests of this slab with Cl, CO and an adatom, a finer k-mesh than the energies' moved an energy of adsorption by up to 0.02 eV (0.9%), a wider cell (where the site was the same) by 0.010 eV (0.5%), and more held layers by 0.007 eV (0.4%), where the percentages are of those energies' mean size.", "method": "Plane-wave PAW DFT in our DFT code. rev-vdW-DF2 made the structures and vibrations, from starts that learned potentials proposed, and r²SCAN+rVV10, optB88-vdW and RPBE are single points on those structures. optB88-vdW is close kin to rev-vdW-DF2, so their agreement shows little, and RPBE has no dispersion, so it binds large fragments too weakly. A star marks what is adsorbed. Each fragment is alone in its cell on a clean face, where a film that grows is crowded and rough. Energies are electronic, with no zero-point energy unless they say so. The slab is Mo66, with its lowest 30 atoms held, in a cell of 1.11 nm² by 25 Å, with a dipole correction. Its k-mesh is 2×2 shifted for structures and 3×3 for energies, which are extrapolated from a Gaussian smearing of 0.2 eV. Each energy had a search for lower electronic states. rev-vdW-DF2's also tested for a magnet, and the other methods have spin only where it found one. Wavenumbers are with the slab held still, so by the reduced mass the stretch of a bond to one of its atoms is too low, by up to about half where that atom is much the lighter. Reactants and products are each at their lowest found, and apart, from runs that aren't among those timed here. Atoms count as bonded within 1.22 times the sum of their covalent radii plus 0.1 Å, and hollows of different stacking aren't told apart.", "search": "The learned potential PET-MAD began 36 scans and 80 guesses with the bonds half made, and refined the lowest. Another learned potential climbed from 32 copies of the lowest tops. DFT tried 2 of the lowest paths, and a lower one may exist. Moves between sites and conformers are taken to be faster than the step. One calculator jumped between all these structures, which is the likely cause of any warning on its trajectory's energy.", "known_errors": ["Against 15 barriers of small molecules on Ru, Rh, Ir and NiAl, derived from measurements (three are those of functionals that match molecular beams, one of them RPBE), the mean absolute error was 0.41 eV (46% of the mean size) in rev-vdW-DF2, 0.50 (55%) in r²SCAN+rVV10, 0.35 (39%) in optB88-vdW and 0.16 (18%) in RPBE. On average rev-vdW-DF2 put the 7 from the gas 0.56 eV (77%) too low, the 5 splittings on the surface 0.29 eV (31%) too low and the 3 recombinations 0.28 eV (22%) too high. In rev-vdW-DF2, 29 differences between them of over 0.2 eV (0.87 on average) were 58% off, and 86% had the right sign. So rev-vdW-DF2 missed our pass mark (0.2 eV and 25%, with differences under 50% off and 85% right in sign). RPBE met it. Trends between faces are barely tested. No measured case had a halogen, a precursor or a large ligand, or was on Mo or a silicide.", "In all 26 whole reactions that were checked against tabulated enthalpies (of metal halides, carbonyls and RuO₄), all four methods put the way from the gaseous precursor to the film too far uphill, by a mean 1.6 to 1.9 eV a molecule (47% to 57% of the mean size). Their spread doesn't show this error, and how it's shared among the steps is unknown.", "A random 162 steps were searched again on PET-MAD alone, about three times as hard and from another seed. In rev-vdW-DF2 its top was over 0.1 eV lower (about 14% of a typical barrier) in 24, and that much higher in 11. Only 10 of the lower ones were converged saddles that lead to the products, and those were at most 0.5 eV lower.", "As a test of the program alone, VASP made r²SCAN+rVV10 single points on the same structures for 1099 steps of smaller fragments without spin. Its barriers differed from our DFT code's by a mean 0.004 eV (0.6% of their mean size), and by at most 0.03."], "outcome": "On the lowest proposed path DFT couldn't converge this step's saddle, so the barrier is only an estimate, which may be too high or too low. The top is no stationary point: DFT relaxed it with its reacting coordinates held where PET-MAD's path was highest, and with springs on any other bond within the adsorbate that was about to part. ", "in_rev-vdW-DF2": {"apart": {"H*": "H to 2 Mo", "CH4*": "no bond to the slab"}, "along_the_path": {"before": {"eV_against_the_top_on_the_structures_mesh": -0.22, "parting_Mo1–C2_Å": 2.14, "forming_C2–H9_Å": 2.62, "bonded": "Mo to 4 Mo; C to 1 Mo; H to 1 Mo; Cl to 1 Mo (×2); Cl to 2 Mo"}, "top": {"eV_against_the_top_on_the_structures_mesh": 0.0, "parting_Mo1–C2_Å": 2.19, "forming_C2–H9_Å": 1.97, "bonded": "Mo to 3 Mo; Cl to 2 Mo (×2); Cl to 1 Mo; H to 2 Mo"}, "after": {"eV_against_the_top_on_the_structures_mesh": -0.45, "parting_Mo1–C2_Å": 3.8, "forming_C2–H9_Å": 1.1, "bonded": "Mo to 3 Mo; Cl to 2 Mo (×2); Cl to 1 Mo"}}, "at_the_top": {"bonds_to_the_slab_Å": {"Mo1–Mo(s)": [2.43, 2.57, 3.05], "Cl6–Mo(s)": [2.58, 2.59], "Cl7–Mo(s)": [2.51, 2.6], "Cl8–Mo(s)": [2.47], "H9–Mo(s)": [1.97, 2.03]}, "own_bonds_Å": {"Mo1–C2": 2.19, "C2–H3": 1.13, "C2–H4": 1.1, "C2–H5": 1.1, "Mo1–Cl6": 2.49, "Mo1–Cl7": 2.6, "Mo1–Cl8": 2.48}, "bader_charge_e": -1.6, "bader_charges_e": {"Mo1": 0.87, "C2": -0.36, "H3": -0.03, "H4": 0.0, "H5": 0.01, "Cl6": -0.58, "Cl7": -0.59, "Cl8": -0.59, "H9": -0.33}, "work_function_eV": {"clean": 4.45, "with_it": 4.47}, "d_band_centre_of_the_bonded_atoms_when_clean_eV": -0.18, "largest_move_of_a_slab_atom_Å": 0.21, "wavenumbers_cm-1": "163i 12 67 84 117 131 152 167 183 199 212 241 253 267 281 335 424 519 652 884 1128 1180 1347 1359 2697 2911 3006", "structure_Å": "Mo1 0.00 0.00 1.72; C2 -2.13 -0.19 2.21; H3 -1.84 0.06 3.27; H4 -2.95 0.51 1.96; H5 -2.50 -1.23 2.20; Cl6 0.02 -2.46 1.36; Cl7 -0.30 2.52 2.24; Cl8 2.32 -0.27 2.55; H9 -2.22 -0.68 0.31; Mo(s) -0.44 -0.89 -0.65; Mo(s) 0.56 1.67 0.04; Mo(s) 2.56 -0.38 0.10; Mo(s) 1.53 -2.81 -0.70; Mo(s) -1.47 3.45 0.10; Mo(s) -2.43 1.02 -0.67"}}, "notes": ["Mo(CH3)Cl3* has no energy, as it relaxed to Mo(CH3)Cl* + 2 Cl*.", "MoCl3* has no energy, as it relaxed to MoCl* + 2 Cl*.", "Past the top further bonds part, to give MoCl2* + CH4* + Cl*, so the path doesn't end at the equation's products, and any backward rate follows only from detailed balance."], "run_times": ["a search for a fragment's poses with the learned potential PET-MAD (74 atoms): 523 s on 16 vCPUs (AMD EPYC).", "a search for a step's saddles with the learned potential PET-MAD (75 atoms): 2,566 s on 16 vCPUs (Intel Xeon).", "rev-vdW-DF2 search for a saddle and its ends in our DFT code, with the learned potential PET-MAD choosing the steps, 2 runs (75 atoms): 3,774 to 7,842 s each on 16 vCPUs (AMD EPYC, Intel Xeon).", "rev-vdW-DF2 relaxation of a slab in our DFT code (66 atoms): 29 s on 16 vCPUs (AMD EPYC).", "rev-vdW-DF2 single point on a slab in our DFT code, with a search for lower electronic states, 3 runs (66 to 75 atoms): 16 to 320 s each on 16 vCPUs (AMD EPYC).", "r²SCAN+rVV10 single point on a slab in our DFT code, with a search for lower electronic states, 2 runs (66 to 75 atoms): 117 to 798 s each on 16 vCPUs (AMD EPYC, Intel Xeon).", "optB88-vdW single point on a slab in our DFT code, with a search for lower electronic states, 2 runs (66 to 75 atoms): 36 to 93 s each on 16 vCPUs (AMD EPYC, Intel Xeon).", "RPBE single point on a slab in our DFT code, with a search for lower electronic states, 2 runs (66 to 75 atoms): 34 to 47 s each on 16 vCPUs (AMD EPYC).", "searches for saddles and their ends with a learned potential, and not DFT (75 atoms): 28 s on one shared H100.", "rev-vdW-DF2 force constants of an adsorbate by finite differences in our DFT code, 2 runs (75 atoms): 776 to 1,206 s each on 16 vCPUs (AMD EPYC, Intel Xeon)."]}